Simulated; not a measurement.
{"formula": "CaLa2HfAs4", "space_group": "P2/m", "property": "orbital make-up of the electronic states", "method": {"name": "r²SCAN+rVV10, with Löwdin's projections of the states", "program": "our DFT code", "known_error": "In our tests on 61 crystals, our DFT code and VASP agreed within 0.05 eV on a centre and 1 point on a share nine times in ten, but another choice of orbitals often changes a share by 10 to 60% of itself, and typically moves a centre by 0.1 eV, or by 0.3 for an early metal's d and 0.7 for a metal's p."}, "notes": ["Our DFT code projects the states on free atoms' orbitals, made orthogonal by Löwdin's method, and our own script averages over energy, so counts and shares are approximate.", "A shell's centre is the mean energy of the middle 80% of its filled states, over all its element's atoms, and its marks are the means around their 10% and 90% points. Its count includes its share of the bonds, so a formally empty shell has one too.", "Energies are from the Fermi level, and states are counted down to −12 eV, or −17 for La 5d, Hf 5d, As 4s and As 4p. A shell may have gaps between its marks, so its centre is a mean and needn't be a level. Weight in a distant band can pull a mark far out, and the centre too.", "Densities of states are of both spins, and are converged to about 5%, except beside narrow peaks and in dips. Those at the Fermi level are averaged over about 0.1 eV, so beside a steep edge they take in its tail.", "The rest of the states lies in shells that aren't named, such as most elements' outer s, or in no orbital, as between the atoms. Most metals' empty p shells aren't projected on, so their neighbours' counts and shares take in part of that weight.", "The empty d shell of Ca is projected on for the shares, and not for the counts.", "The d shells of Ca and La are wide enough to take in part of the neighbours' states, so their weight in the filled states and at the Fermi level can be too high.", "The f shell of La is empty in the free atom, so its count is mixed in from other states, and its weight in the filled states and at the Fermi level depends much on the projection.", "These states are calculated without spin–orbit coupling, which would split Hf 5d."], "values": {"filled_shells": {"La 5d": {"electrons_per_atom": 2.0, "centre_eV": null, "lower_mark_eV": null, "upper_mark_eV": -0.9}, "La 4f": {"electrons_per_atom": 0.2, "centre_eV": -1.35, "lower_mark_eV": -4.7, "upper_mark_eV": -0.4}, "Hf 5d": {"electrons_per_atom": 2.7, "centre_eV": null, "lower_mark_eV": null, "upper_mark_eV": -1.2}, "As 4s": {"electrons_per_atom": 1.6, "centre_eV": -10.01, "lower_mark_eV": -10.7, "upper_mark_eV": -8.9}, "As 4p": {"electrons_per_atom": 4.0, "centre_eV": -1.99, "lower_mark_eV": -3.5, "upper_mark_eV": -0.7}}, "states_at_the_fermi_level_per_eV_per_atom": 0.12, "mean_states_per_eV_per_atom_in_ranges_from_the_fermi_level": {"−1.5 to 0 eV": 0.63, "−0.3 to 0 eV": 0.13, "0 to 0.3 eV": 0.11, "0 to 1.5 eV": 0.24}, "shares_at_the_fermi_level_percent": {"As 4p": 46, "La 5d": 24, "Hf 5d": 16, "La 4f": 7, "Ca 3d": 4, "the rest": 3}, "states_at_the_fermi_level_per_eV_per_atom_of_its_element": {"Ca 3d": 0.037, "La 5d": 0.12, "La 4f": 0.032, "Hf 5d": 0.16, "As 4s": 0.001, "As 4p": 0.11}}, "structure": {"cell": {"a": 7.159, "b": 4.17, "c": 7.276, "beta": 109.19}, "sites": [["Ca", "1a", 0, 0, 0], ["La", "1e", 0.5, 0.5, 0], ["La", "1g", 0.5, 0, 0.5], ["Hf", "1f", 0, 0.5, 0.5], ["As", "2m", 0.2231, 0, 0.7293], ["As", "2n", 0.231, 0.5, 0.2599]], "relaxed_in": "r²SCAN+rVV10", "starting_structure": "a calculated one from the Alexandria database"}, "ground_state": {"method": "r²SCAN+rVV10", "program": "our DFT code", "energy_above_hull_meV_per_atom": 76, "magnetic_order": "none"}, "notes_on_the_results": {"notes": ["Part of La 5d lies far down, among the s bands, which pull its lower mark down to −9.1 eV, and can pull its centre too, which comes out at −2.62 eV, so neither is given as a value.", "Part of Hf 5d lies far down, among the s bands, which pull its lower mark down to −7.9 eV, and can pull its centre too, which comes out at −2.60 eV, so neither is given as a value.", "Within 1.5 eV of the Fermi level the density of states, per eV and atom and averaged over about 0.1 eV, is highest (1.07) at the lower end of that range. Within 1.5 eV of the Fermi level it is lowest (0.10) at +0.05 eV."]}, "run_times": {"this_property": ["Our DFT code, r²SCAN+rVV10 single point with density of states, 2 runs (8 atoms, 270 k-points, 1,600-point k-mesh for the density of states): 38 to 42 s each on 16 vCPUs (AMD EPYC).", "Of these, the runs added for the analysis of the shells (methods run: r²SCAN+rVV10) used 10 vCPU-minutes.", "Of these, the runs added for the analysis of the Fermi level (methods run: r²SCAN+rVV10) used 11 vCPU-minutes.", "A calculation may also rest on runs that weren't added for it."]}}